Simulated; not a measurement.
{"formula": "Cr2N", "space_group": "P-31m", "property": "a calculation that gave no result", "of": {"calculation": "magnetocrystalline anisotropy", "settings": {"functional": "r2SCAN", "self-consistent": false}}, "method": {"name": "magnetocrystalline anisotropy, for the crystal as relaxed in r²SCAN", "program": "dft"}, "notes": ["The remaining notes are on the crystal's structure and ground state.", "A real form can lie above another if it is made at high pressure or temperature. DFT can also misrank two forms, as r²SCAN puts rutile above anatase, and hcp Co above bcc.", "r²SCAN can give a metal moments that are too large, or that the real one lacks, and can choose the wrong order.", "r²SCAN puts the magnetic metals Cr, Fe and Co too low in energy beside many of their compounds, so this crystal's energy above the hull may be too high."], "caution": "The crystal's structure or ground state is in some doubt; see the notes after the results.", "structure": {"cell": {"a": 4.852, "c": 4.534}, "sites": [["Cr", "6k", 0.3352, 0, 0.2455], ["N", "1a", 0, 0, 0], ["N", "2d", "1/3", "2/3", 0.5]], "relaxed_in": "r²SCAN", "starting_structure": "a measured one from the Crystallography Open Database"}, "ground_state": {"method": "r²SCAN", "program": "dft", "energy_above_hull_meV_per_atom": 138, "magnetic_order": "antiferromagnetic"}, "notes_on_the_results": {"notes": ["The anisotropy is not settled, since spin–orbit coupling cants the spins or mixes the levels too strongly for second variation to hold. Second variation gives K = 8.91 MJ/m³, which isn't given as a value. Spin–orbit coupling is added to the collinear state by second variation. In r²SCAN the spin moments within atomic spheres are Cr ±1.99 and ±1.71; N1 ±0.13; N2 ±0.08 μB. The finest k-mesh has 1,728 points, with 108 empty bands and a smearing of 0.1 eV.", "The remaining notes are on the crystal's structure and ground state.", "Another structure of this formula, one built by analogy with a form of Mn₂N, in space group Pbcn, lies 11 meV per atom below the crystal.", "In its magnetic order, a distortion strains the crystal by up to 1.1% and shifts atoms by up to 0.08 Å, which is averaged out in the structure that is given."]}, "run_times": {"this_calculation": ["r²SCAN single point with force-theorem magnetic anisotropy, 2 runs (18 atoms, 216 k-points, spin-polarised): 43 s and 9.5 min (1,728-point k-mesh for the non-self-consistent bands) on 16 vCPUs.", "pymatgen, Ewald sums of magnetic dipoles: 2 s on 4 vCPUs (AMD EPYC).", "Together these used 2.7 vCPU-hours."]}}